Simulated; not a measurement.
{"formula": "KAu(NO3)4", "space_group": "P2_1/c", "property": "lattice thermal conductivity", "of": {"temperature_K": 300}, "method": {"name": "the phonons' Boltzmann equation with three-phonon, four-phonon and isotope scattering, and wave-like tunnelling between branches, on forces from r²SCAN", "program": "The DFT code, phono3py 4.13 and FourPhonon 1.3, with our own scripts for the force constants", "known_error": "In our tests near 300 K, some in PBEsol, crystals that were too anharmonic for this method or had imaginary modes came out at 0.3 to 4 times the measured value."}, "notes": ["The crystal is taken as perfectly ordered, and any mixing of its elements on one kind of site, as in a solid solution, would usually lower the conductivity, and greatly if their masses differ widely.", "An element's sites are numbered in the order in which the structure lists them.", "Wavevectors q are in the reciprocal axes of the conventional cell.", "The values leave out spin–orbit coupling.", "The remaining notes are on the crystal's structure and ground state.", "In our tests on compounds of Rh, Ir, Pd, Pt or Au with oxygen or a halogen, the gap in r²SCAN was typically 30 to 50% narrower than HSE06's, which may itself be too wide."], "caution": "Some of these results are doubtful; see the notes after them.", "values": {"conductivity_W_per_m_K": null}, "structure": {"cell": {"a": 8.496, "b": 7.068, "c": 10.087, "beta": 120.51}, "sites": [["K", "2a", 0, 0, 0], ["Au", "2d", 0.5, 0, 0.5], ["N", "4e", 0.198, 0.246, 0.336], ["N", "4e", 0.3329, 0.6078, 0.1723], ["O", "4e", 0.0669, 0.1898, 0.7213], ["O", "4e", 0.2331, 0.706, 0.1975], ["O", "4e", 0.2546, 0.2051, 0.9685], ["O", "4e", 0.2851, 0.1064, 0.309], ["O", "4e", 0.3282, 0.6508, 0.0401], ["O", "4e", 0.4304, 0.0199, 0.7519]], "relaxed_in": "r²SCAN", "starting_structure": "a calculated one from the Materials Project"}, "ground_state": {"method": "r²SCAN", "program": "dft", "energy_above_hull_meV_per_atom": 0, "magnetic_order": "none"}, "notes_on_the_results": {"notes": ["The conductivity isn't settled, since at 300 K the calculated widths of its phonons are on average 51.9% of their frequencies, counting none as over 100%, and we trust this perturbation theory only up to 8%. Without four-phonon scattering, whose calculated rates are unsure once they are so high, the mean width would be 9.5%. The fitted force constants give no imaginary phonon.", "The solution itself came to 0.91 W/(m K), as a mean over directions. That and the figures below may be far off, and count as no values. In our tests, crystals that were too anharmonic mostly came out at 0.4 to 0.9 times their measured conductivities, but CuI at 4 times. The force constants were fitted to the forces in 70 randomly displaced supercells, with Born charges found by perturbation theory with r²SCAN.", "By direction, the solution came to 0.74 W/(m K) along a, 0.74 along b and 1.10 along c, and its principal values are 0.74, 0.74 and 1.26. The lowest lies 3° from a.", "The heat capacity is 1.80 MJ/(m³ K). In displacements as large as classical thermal motion's, the cubic forces are 13% of the harmonic ones. The strongest bonds set that figure, which says little of a loosely held atom. Over all the modes, most of which carry little heat, the phonons' widths are on average 51.9% of their frequencies, and would be 9.5% without four-phonon scattering. Four-phonon collisions make 61% of the scattering of those that carry the heat.", "Half of the heat is carried by phonons below 21 cm⁻¹, and nine tenths below 191, in a spectrum that reaches 1612 and whose widest gap runs from 375 to 697. Half is carried by free paths of over 0.93 nm, in modes that hold 0.73% of the heat capacity. Half is carried by phonons that are faster than 1.2 km/s, and half by those that live longer than 0.74 ps. These medians follow whichever modes still carry the heat, so more scattering can raise them.", "By frequency, in steps of 20 cm⁻¹ from zero, the shares of the heat are 37, 40, 4, 2, 2, 1, 1, 0, 0 and 8%, with 5% above 200. By branch, counted from the lowest at each wavevector, the first 6 carry 17, 22, 26, 5, 5 and 2%, and the other 102 together 23%.", "These are the 8 modes with the largest shares of the heat on this mesh of 125 wavevectors, each with its number of equivalent wavevectors, its frequency, speed and lifetime, and their joint share: branch 3 at q = (0, 0, 1/5), ×2, 19 cm⁻¹, 2.4 km/s, 2.9 ps, 7.9%; branch 3 at q = (0, 1/5, 0), ×2, 21 cm⁻¹, 1.9 km/s, 3.2 ps, 7.5%; branch 2 at q = (0, 0, 1/5), ×2, 11 cm⁻¹, 1.6 km/s, 3.1 ps, 3.9%; branch 1 at q = (1/5, 0, 0), ×2, 12 cm⁻¹, 1.4 km/s, 3.0 ps, 3.3%; branch 3 at q = (1/5, 0, −1/5), ×2, 21 cm⁻¹, 2.1 km/s, 1.4 ps, 3.1%; branch 2 at q = (1/5, 0, −1/5), ×2, 12 cm⁻¹, 1.2 km/s, 3.9 ps, 2.8%; branch 2 at q = (1/5, 0, 0), ×2, 15 cm⁻¹, 1.5 km/s, 1.8 ps, 2.1%; branch 5 at q = (1/5, 0, 1/5), ×2, 35 cm⁻¹, 1.9 km/s, 1.4 ps, 2.1%. The modes nearest Γ also stand for the longer waves that the mesh misses, so their shares, and those of the lowest frequencies, depend on the mesh. The four-phonon rates are sampled at random, so the lifetime and share of a mode that is scattered mostly that way can be far off.", "It would be 12% higher without four-phonon scattering, the same with one isotope of each element, and the same by relaxation times, which treat every collision as resisting the flow. Tunnelling between modes gives 95% of it, or 0.87 W/(m K), which is left out of the shares of the heat above. In grains of 100 nm, whose walls scatter every phonon, it is 0.91 W/(m K), or 100% as much. That includes 0.87 W/(m K) of tunnelling, which was calculated again with the walls' scattering added to the modes' widths. Of the heat in those grains, tunnelling aside, half is carried below 21 cm⁻¹ and nine tenths below 191, and the lowest three branches carry 64%. With tunnelling, the conductivity within such a grain is 0.74 W/(m K) along a, 0.74 along b and 1.10 along c. Tunnelling isn't calculated again for the mean values without four-phonon scattering and with one isotope of each element, but is held at 0.87 W/(m K).", "By the fitted force constants, the lowest optical mode at Γ is 34 cm⁻¹, with 38% of its kinetic energy on Au, 36% on O and 19% on K; and the lowest mode of the waves that double the cell, at q = (1/2, 0, 0), is 17 cm⁻¹, with 53% of its kinetic energy on O (16% on O1 and 13% on O2), 34% on K and 13% on N. Under 40 cm⁻¹ the fit can be off by tens of cm⁻¹, and can hide a weak instability. A mode can be low because its atoms are heavy, so these shares needn't show which atom is held most loosely.", "At 300 K its phonons are strongly damped. Heat then also shifts their frequencies, which is left out, and can change the value by a third or more. The widths and the four-phonon share may be too high, and the conductivity too low, since the crystal has stiff bonds, with phonons up to 1612 cm⁻¹, and where such bonds swing, as in a molecular ion, this method can overstate four-phonon scattering.", "In its harmonic spectrum, by frozen waves, a mode at Γ or on the zone's boundary is too soft, beside the calculation's noise, to be sure of its frequency or that it's real."]}, "run_times": {"this_property": ["Drawing of randomly displaced supercells: 5 s on 4 vCPUs (Intel Xeon).", "r²SCAN single point, 74 runs: from 8 s (108 atoms, 2 k-points) to 58 s (180 atoms, 6 k-points) on 16 vCPUs, summing to 27 min.", "r²SCAN DFPT permittivity and Born charges with their ground state (36 atoms, 36 k-points, further k-points of its own for the field's response): 41 s on 16 vCPUs (AMD EPYC).", "phono3py and FourPhonon, phonon Boltzmann transport with three-phonon scattering and randomly sampled four-phonon processes, after a fit of force constants to given forces (36 atoms, 125 three-phonon q-points): 15 min on 16 vCPUs (AMD EPYC).", "Together these used 11 vCPU-hours."]}}